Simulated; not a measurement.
{"formula": "YCuAu", "space_group": "P-6m2", "property": "Bader charges", "method": {"name": "r²SCAN, with Bader's analysis of the density", "program": "our DFT code", "known_error": "In our tests on over 100 crystals, our DFT code's and VASP's mean charges of an element differed by 0.01 e in the median, and by about 0.3 e at most, in perchlorates, where our DFT code's match a calculation with all the electrons."}, "notes": ["A Bader charge is not an oxidation state: in a salt it's usually smaller, and in an alloy it also counts how the atoms share the space.", "Our own script averages the atoms' charges, and gives any maximum of the density on a bond between two like atoms of a non-metal or metalloid to those atoms.", "Electrons between the atoms, as in an electride, count as an atom's unless the density has a maximum there.", "The values leave out spin–orbit coupling."], "structure": {"cell": {"a": 4.414, "c": 3.554}, "sites": [["Y", "1a", 0, 0, 0], ["Cu", "1d", "1/3", "2/3", 0.5], ["Au", "1f", "2/3", "1/3", 0.5]], "relaxed_in": "r²SCAN", "starting_structure": "a calculated one from the Alexandria database"}, "values": {"mean_charges_e": {"Y": 1.78, "Cu": -0.41, "Au": -1.37}, "mean_basin_volumes_Å3": {"Y": 15.5, "Cu": 17.7, "Au": 26.8}}, "ground_state": {"method": "r²SCAN", "program": "our DFT code", "energy_above_hull_meV_per_atom": 53, "magnetic_order": "none"}, "run_times": {"this_property": ["Our DFT code, r²SCAN single point with Bader charges (3 atoms, 4,275 k-points): 19 s on 4 vCPUs (AMD EPYC)."]}}